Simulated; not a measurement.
{"formula": "BiCdNpO6", "space_group": "P-31c", "property": "orbital make-up of the electronic states", "method": {"name": "r²SCAN, with Löwdin's projections of the states", "program": "our DFT code", "known_error": "In our tests on 61 crystals, our DFT code and VASP agreed within 0.05 eV on a centre and 1 point on a share nine times in ten, but another choice of orbitals often changes a share by 10 to 60% of itself, and typically moves a centre by 0.1 eV, or by 0.3 for an early metal's d and 0.7 for a metal's p."}, "notes": ["Our DFT code projects the states on free atoms' orbitals, made orthogonal by Löwdin's method, and our own script averages over energy, so counts and shares are approximate.", "A shell's centre is the mean energy of the middle 80% of its filled states, over all its element's atoms, and its marks are the means around their 10% and 90% points. Its count includes its share of the bonds, so a formally empty shell has one too.", "What a shell has below the lowest energy that is counted, as in the 2s bands of N, O and F, is left out, so its count can be short.", "In our tests against measurement (in arXiv:1505.05245 and arXiv:2007.11150), r²SCAN put the d states of Zn and Cd 1.6 to 3.2 eV too high.", "Energies are from the valence-band top, and states are counted down to −12 eV, or −17 for Bi 6s and Cd 4d. A shell may have gaps between its marks, so its centre is a mean and needn't be a level. Weight in a distant band can pull a mark far out, and the centre too.", "In reality the 5f states of Np are much changed by spin–orbit coupling and by correlation, which are left out, so their figures are only a rough guide.", "The shares of the highest filled and the lowest empty state are means over any states that are degenerate with them. Those within 0.3 eV can differ, since a flatter band nearby can outweigh that state.", "The rest of the states lies in shells that aren't named, such as most elements' outer s, or in no orbital, as between the atoms. Most metals' empty p shells aren't projected on, so their neighbours' counts and shares take in part of that weight.", "The d shell of Np is wide enough to take in part of the neighbours' states, so its weight in the filled states can be too high.", "These states are calculated without spin–orbit coupling, which would split Bi 6p.", "The remaining notes are on the crystal's structure and ground state.", "Where empty 5f levels set the gap, that in r²SCAN can be far narrower than a hybrid functional's, and we haven't tested it against measurement.", "With spin–orbit coupling a gap in r²SCAN is usually too narrow, so it needn't be nearer the real one than the gap without."], "structure": {"cell": {"a": 5.622, "c": 9.783}, "sites": [["Bi", "2b", 0, 0, 0], ["Cd", "2c", "1/3", "2/3", 0.25], ["Np", "2d", "2/3", "1/3", 0.25], ["O", "12i", 0.038, 0.3659, 0.6341]], "relaxed_in": "r²SCAN", "starting_structure": "a calculated one from the Alexandria database"}, "values": {"filled_shells": {"Bi 6s": {"electrons_per_atom": 1.8, "centre_eV": -8.29, "lower_mark_eV": -10.9, "upper_mark_eV": -1.0}, "Bi 6p": {"electrons_per_atom": 1.1, "centre_eV": -4.09, "lower_mark_eV": -5.3, "upper_mark_eV": -1.8}, "Cd 4d": {"electrons_per_atom": 9.9, "centre_eV": -7.07, "lower_mark_eV": -7.3, "upper_mark_eV": -5.6}, "Np 6d": {"electrons_per_atom": 1.7, "centre_eV": -4.06, "lower_mark_eV": -5.7, "upper_mark_eV": -2.5}, "Np 5f": {"electrons_per_atom": 3.5, "centre_eV": -2.59, "lower_mark_eV": -4.0, "upper_mark_eV": -1.0}, "O 2p": {"electrons_per_atom": 4.7, "centre_eV": -2.73, "lower_mark_eV": -5.0, "upper_mark_eV": -1.0}}, "shares_within_0.3_eV_of_the_valence_band_top_percent": {"O 2p": 69, "Bi 6s": 12, "Np 5f": 9, "Cd 4d": 3, "Np 6d": 1, "Bi 6p": 1, "the rest": 6}, "shares_within_0.3_eV_of_the_conduction_band_bottom_percent": {"Np 5f": 99, "O 2p": 1}, "shares_of_the_highest_filled_state_percent": {"O 2p": 66, "Bi 6s": 12, "Np 5f": 11, "Cd 4d": 2, "Np 6d": 1, "Bi 6p": 1, "the rest": 6}, "shares_of_the_lowest_empty_state_percent": {"Np 5f": 99}}, "ground_state": {"method": "r²SCAN", "program": "our DFT code", "energy_above_hull_meV_per_atom": 103, "magnetic_order": "none"}, "run_times": {"this_property": ["Our DFT code, r²SCAN single point with density of states (18 atoms, 108 k-points, 864-point k-mesh for the density of states): 20 s on 16 vCPUs (AMD EPYC)."]}}